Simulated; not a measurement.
{"formula": "Sc2MgPd5", "space_group": "Pbam", "property": "optical response and colour of a metal", "method": {"name": "r²SCAN", "program": "dft", "known_error": "In our tests on 21 metals, its reflectance near 633 nm missed the measured one by 4 percentage points in the median, but by 19 to 28 in copper, TiN and AuAl₂, and in an earlier test by 38 in VN."}, "notes": ["The spectrum is that of independent particles, without local fields or spin–orbit coupling. The free electrons' damping isn't calculated, but taken as 0.1 eV. The transitions between bands are smeared by 0.1 eV, and their lifetimes, which would smooth peaks and dips, are left out.", "A reflectance is a flat surface's at normal incidence, and the colour is that of its mirror reflection in daylight. They and ε are means over polarisations. The film is free-standing and has that mean ε, and the sunlight is AM1.5G. The sphere is far smaller than the wavelength, and a value for a range is a mean over photon energy. The dip is the lowest clear local minimum from 390 to 750 nm, and its place is only rough.", "The lowest plasmon is taken as the first energy at which ε₁ rises through zero with an ε₂ under 2, or under 5 if that zero is sharp. The strongest peak of energy loss can lie far higher. Over 8 eV ε₁ often grazes zero, so the plasmon can be many eV wide, and another zero could have counted. Its energy hasn't been tested against measurement."], "values": {"unscreened_plasma_energy_of_free_electrons_eV": 1.93, "least_unscreened_plasma_energy_over_polarisations_eV": 1.67, "polarisation_of_plasmon_and_onset": "along b", "lowest_plasmon_eV": 9.71, "interband_onset_eV": null, "reflectance_percent": {"450 nm": 57, "550 nm": 59, "633 nm": 57, "650 nm": 57}, "permittivity_at_633_nm": {"ε1": 5.4, "ε2": 30}, "dip_in_reflectance": {"wavelength_nm": 720, "reflectance_percent": 56}, "interband_ε2": {"0.5 eV": 40, "0.75 eV": 36, "1 eV": 41, "1.25 eV": 36, "1.5 eV": 31, "2 eV": 30, "3 eV": 15, "5 eV": 8.1}, "colour_CIELAB": {"L*": 81, "a*": -1, "b*": 1, "C*": 2}, "sunlight_absorbed_by_an_opaque_piece_percent": 42, "daylight_through_a_10_nm_film_percent": 16, "width_of_hyperbolic_range_eV": 0.0, "absorption_of_a_small_sphere_in_water_um2_per_um3": {"400 to 700 nm": 13, "700 to 1350 nm": 3.7}, "mean_interband_ε2_from_800_to_2500_nm": 37}, "structure": {"cell": {"a": 5.596, "b": 11.096, "c": 4.141}, "sites": [["Sc", "4g", 0.1858, 0.3586, 0], ["Mg", "2b", 0, 0, 0.5], ["Pd", "2d", 0, 0.5, 0.5], ["Pd", "4g", 0.2006, 0.1124, 0], ["Pd", "4h", 0.0618, 0.7519, 0.5]], "relaxed_in": "r²SCAN", "starting_structure": "a guess, made by putting other elements into another crystal's structure, and relaxing or resizing it with learned potentials"}, "ground_state": {"method": "r²SCAN", "program": "dft", "energy_above_hull_meV_per_atom": 0, "magnetic_order": "none"}, "notes_on_the_results": {"notes": ["The free electrons' plasma energy is 1.93 eV (1.7 along a, 2.1 along b and 2.0 along c). The plasmon is given for light polarised along b, where the crystal conducts best. That polarisation's ε₁ first rises through zero at 0.22 eV, but with an ε₂ of 74 that is too damped to count as a plasmon. The lowest zero that is sharp, or has little loss, is the plasmon at 9.71 eV.", "Up to 8 eV, the mean ε₂ of the transitions between bands has a local peak of 42 at 1.0 eV. For light polarised along b, the ε₂ of the transitions between bands is already over 1 at 0.3 eV, the lowest energy that is looked at, so no onset is given. A clear window, in which it stays under 1 just above the plasmon, is looked for only where the plasmon lies under 5 eV.", "At 633 nm, depending on the polarisation, it reflects 57% along a, 55% along b and 60% along c, a contrast of 4 points by the unrounded values.", "The absorption of a small sphere of it in water has no strong, clear peak between 0.5 and 5 eV, but rises to 65 μm² per μm³ by 5 eV. The sphere's plasmon needs ε₁ near −3.5 and a small ε₂.", "From 2.03 eV to 2.44 eV, ε₁ is negative for one polarisation and positive for another, and that is the widest of several such stretches. But to count as hyperbolic it has to be larger in size than ε₂ in both, and no such range is 0.05 eV wide. Within that stretch it comes nearest at 2.11 eV, where ε is 2.5 + 31i along a, 3.3 + 28i along b and −4.0 + 30i along c."]}, "run_times": {"this_property": ["r²SCAN single point with independent-particle optics (16 atoms, 240 k-points, 120-point k-mesh for the optics, 271 bands, k·p interpolation between the k-points): 8.8 min on 4 vCPUs (Intel Xeon)."]}}